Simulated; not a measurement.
{"formula": "MnPO4", "space_group": "Pnma", "property": "infrared spectrum", "method": {"name": "r²SCAN+U (U = 1.7 eV on Mn), from the harmonic vibrations at Γ and the Born charges, with those charges from Berry phases, and with the electronic permittivity in HSE06", "program": "dft", "known_error": "In our tests of r²SCAN on 200 measured infrared and Raman lines of 41 crystals, half of the frequencies were within 1.6% and nine in ten within 7%, soft ones worst, but no intensity was compared with a measurement; none of those tests was on a magnet."}, "notes": ["In our tests HSE06's electronic permittivity was 5% below the measured one in MnO, and 7 to 25% below PBEsol+U's in four oxides.", "By symmetry, the optical modes are 11Ag + 7B1g + 11B2g + 7B3g, seen in Raman spectra alone; 10B1u + 6B2u + 10B3u, seen in infrared spectra alone; and 7Au, seen in neither.", "The lines are at their harmonic, transverse frequencies. Stability away from Γ wasn't calculated. Intensities are areas, averaged over directions and for a mole of the formula as it's written. A relative one has the largest as 100, and is null where symmetry forbids the line. Brackets give the direction of the field that is absorbed. Only the main shares of the kinetic energy are given. A line with no motion named may still stretch bonds.", "The remaining notes are on the crystal's structure and ground state.", "In our tests on oxides, the gap in r²SCAN with a U missed measured ones by 0.5 eV on average, and was about as often too wide as too narrow.", "r²SCAN+U can choose the wrong magnetic order, or give one to a crystal that really has none."], "caution": "Some of these results are doubtful; see the notes after them.", "structure": {"cell": {"a": 9.681, "b": 5.941, "c": 4.812}, "sites": [["Mn", "4c", 0.2133, 0.25, 0.0839], ["P", "4c", 0.4023, 0.25, 0.6013], ["O", "4c", 0.0583, 0.25, 0.8505], ["O", "4c", 0.3773, 0.25, 0.2874], ["O", "8d", 0.1673, 0.5476, 0.2478]], "relaxed_in": "r²SCAN+U (U = 1.7 eV on Mn)", "starting_structure": "a calculated one from the Open Quantum Materials Database"}, "values": {"infrared_active_lines": 26, "strongest_line_cm-1": 925, "its_intensity_km_per_mol": 1470, "total_intensity_km_per_mol": 6123, "highest_polar_longitudinal_frequency_cm-1": 1212, "lines": [{"frequency_cm-1": 36, "symmetry": "Au", "relative_intensity": null, "raman_active": false, "kinetic_energy": "O 59%, P 22%, Mn 19%", "motion": "shifts PO₄ groups"}, {"frequency_cm-1": 45, "symmetry": "B1g", "relative_intensity": null, "raman_active": true, "kinetic_energy": "O 80%", "motion": "turns PO₄ groups"}, {"frequency_cm-1": 73, "symmetry": "Ag", "relative_intensity": null, "raman_active": true, "kinetic_energy": "O 44%, Mn 38%, P 18%"}, {"frequency_cm-1": 98, "symmetry": "B3g", "relative_intensity": null, "raman_active": true, "kinetic_energy": "O 67%, Mn 29%", "motion": "turns PO₄ groups"}, {"frequency_cm-1": 141, "symmetry": "B2g", "relative_intensity": null, "raman_active": true, "kinetic_energy": "Mn 48%, O 31%, P 21%"}, {"frequency_cm-1": 144, "symmetry": "B3g", "relative_intensity": null, "raman_active": true, "kinetic_energy": "O 65%, P 18%, Mn 17%"}, {"frequency_cm-1": 154, "symmetry": "Ag", "relative_intensity": null, "raman_active": true, "kinetic_energy": "Mn 58%, O 26%, P 16%"}, {"frequency_cm-1": 159, "symmetry": "B1u (∥ c)", "relative_intensity": 4, "raman_active": false, "kinetic_energy": "Mn 72%, O 25%"}, {"frequency_cm-1": 166, "symmetry": "B3u (∥ a)", "relative_intensity": 0, "raman_active": false, "kinetic_energy": "Mn 38%, O 38%, P 24%"}, {"frequency_cm-1": 175, "symmetry": "B1g", "relative_intensity": null, "raman_active": true, "kinetic_energy": "O 73%, Mn 22%", "motion": "turns PO₄ groups"}, {"frequency_cm-1": 183, "symmetry": "Au", "relative_intensity": null, "raman_active": false, "kinetic_energy": "O 84%, Mn 15%", "motion": "turns PO₄ groups"}, {"frequency_cm-1": 201, "symmetry": "B2g", "relative_intensity": null, "raman_active": true, "kinetic_energy": "Mn 47%, O 44%"}, {"frequency_cm-1": 209, "symmetry": "B3u (∥ a)", "relative_intensity": 1, "raman_active": false, "kinetic_energy": "Mn 51%, O 41%"}, {"frequency_cm-1": 218, "symmetry": "B1u (∥ c)", "relative_intensity": 4, "raman_active": false, "kinetic_energy": "O 63%, Mn 31%"}, {"frequency_cm-1": 222, "symmetry": "B2g", "relative_intensity": null, "raman_active": true, "kinetic_energy": "O 66%, Mn 25%"}, {"frequency_cm-1": 230, "symmetry": "B1g", "relative_intensity": null, "raman_active": true, "kinetic_energy": "O 77%, P 19%", "motion": "shifts PO₄ groups"}, {"frequency_cm-1": 234, "symmetry": "Ag", "relative_intensity": null, "raman_active": true, "kinetic_energy": "O 43%, Mn 38%, P 19%"}, {"frequency_cm-1": 237, "symmetry": "Au", "relative_intensity": null, "raman_active": false, "kinetic_energy": "O 95%", "motion": "turns PO₄ groups"}, {"frequency_cm-1": 238, "symmetry": "B2u (∥ b)", "relative_intensity": 0, "raman_active": false, "kinetic_energy": "O 98%", "motion": "turns PO₄ groups"}, {"frequency_cm-1": 255, "symmetry": "B3g", "relative_intensity": null, "raman_active": true, "kinetic_energy": "O 58%, Mn 37%"}, {"frequency_cm-1": 256, "symmetry": "B2u (∥ b)", "relative_intensity": 15, "raman_active": false, "kinetic_energy": "O 57%, Mn 40%"}, {"frequency_cm-1": 299, "symmetry": "B1u (∥ c)", "relative_intensity": 0, "raman_active": false, "kinetic_energy": "O 65%, P 34%", "motion": "shifts PO₄ groups"}, {"frequency_cm-1": 301, "symmetry": "B1g", "relative_intensity": null, "raman_active": true, "kinetic_energy": "Mn 57%, O 42%", "motion": "stretches Mn–O"}, {"frequency_cm-1": 306, "symmetry": "B2u (∥ b)", "relative_intensity": 11, "raman_active": false, "kinetic_energy": "O 91%"}, {"frequency_cm-1": 307, "symmetry": "Ag", "relative_intensity": null, "raman_active": true, "kinetic_energy": "O 54%, Mn 37%"}, {"frequency_cm-1": 308, "symmetry": "B2g", "relative_intensity": null, "raman_active": true, "kinetic_energy": "O 61%, P 21%, Mn 19%", "motion": "shifts PO₄ groups"}, {"frequency_cm-1": 310, "symmetry": "Au", "relative_intensity": null, "raman_active": false, "kinetic_energy": "Mn 54%, O 44%", "motion": "stretches Mn–O"}, {"frequency_cm-1": 316, "symmetry": "B3g", "relative_intensity": null, "raman_active": true, "kinetic_energy": "O 92%"}, {"frequency_cm-1": 347, "symmetry": "B3u (∥ a)", "relative_intensity": 6, "raman_active": false, "kinetic_energy": "O 86%", "motion": "turns PO₄ groups"}, {"frequency_cm-1": 359, "symmetry": "Ag", "relative_intensity": null, "raman_active": true, "kinetic_energy": "O 89%", "motion": "turns PO₄ groups"}, {"frequency_cm-1": 374, "symmetry": "B1g", "relative_intensity": null, "raman_active": true, "kinetic_energy": "O 98%", "motion": "bends PO₄ groups"}, {"frequency_cm-1": 379, "symmetry": "B3u (∥ a)", "relative_intensity": 19, "raman_active": false, "kinetic_energy": "O 50%, Mn 43%"}, {"frequency_cm-1": 398, "symmetry": "Au", "relative_intensity": null, "raman_active": false, "kinetic_energy": "O 98%", "motion": "bends PO₄ groups"}, {"frequency_cm-1": 407, "symmetry": "B3g", "relative_intensity": null, "raman_active": true, "kinetic_energy": "O 86%", "motion": "stretches Mn–O"}, {"frequency_cm-1": 409, "symmetry": "B2g", "relative_intensity": null, "raman_active": true, "kinetic_energy": "O 46%, Mn 37%, P 17%"}, {"frequency_cm-1": 422, "symmetry": "B2u (∥ b)", "relative_intensity": 16, "raman_active": false, "kinetic_energy": "O 84%", "motion": "bends PO₄ groups"}, {"frequency_cm-1": 428, "symmetry": "B1u (∥ c)", "relative_intensity": 6, "raman_active": false, "kinetic_energy": "O 52%, Mn 41%"}, {"frequency_cm-1": 496, "symmetry": "Au", "relative_intensity": null, "raman_active": false, "kinetic_energy": "O 61%, P 30%", "motion": "bends PO₄ groups"}, {"frequency_cm-1": 500, "symmetry": "B2u (∥ b)", "relative_intensity": 9, "raman_active": false, "kinetic_energy": "O 68%, P 31%", "motion": "bends PO₄ groups"}, {"frequency_cm-1": 513, "symmetry": "Ag", "relative_intensity": null, "raman_active": true, "kinetic_energy": "O 90%", "motion": "bends PO₄ groups"}, {"frequency_cm-1": 524, "symmetry": "B1u (∥ c)", "relative_intensity": 6, "raman_active": false, "kinetic_energy": "O 95%", "motion": "bends PO₄ groups"}, {"frequency_cm-1": 525, "symmetry": "B2g", "relative_intensity": null, "raman_active": true, "kinetic_energy": "O 96%", "motion": "bends PO₄ groups"}, {"frequency_cm-1": 533, "symmetry": "B3u (∥ a)", "relative_intensity": 9, "raman_active": false, "kinetic_energy": "O 91%", "motion": "bends PO₄ groups"}, {"frequency_cm-1": 540, "symmetry": "B1g", "relative_intensity": null, "raman_active": true, "kinetic_energy": "O 73%, P 22%", "motion": "bends PO₄ groups"}, {"frequency_cm-1": 545, "symmetry": "B3g", "relative_intensity": null, "raman_active": true, "kinetic_energy": "O 75%, P 25%", "motion": "bends PO₄ groups"}, {"frequency_cm-1": 592, "symmetry": "B1u (∥ c)", "relative_intensity": 8, "raman_active": false, "kinetic_energy": "O 68%, P 24%", "motion": "bends PO₄ groups"}, {"frequency_cm-1": 594, "symmetry": "Ag", "relative_intensity": null, "raman_active": true, "kinetic_energy": "O 64%, P 27%", "motion": "bends PO₄ groups"}, {"frequency_cm-1": 597, "symmetry": "B3u (∥ a)", "relative_intensity": 0, "raman_active": false, "kinetic_energy": "O 65%, P 27%", "motion": "bends PO₄ groups"}, {"frequency_cm-1": 603, "symmetry": "B2g", "relative_intensity": null, "raman_active": true, "kinetic_energy": "O 70%, P 22%", "motion": "bends PO₄ groups"}, {"frequency_cm-1": 644, "symmetry": "B1u (∥ c)", "relative_intensity": 7, "raman_active": false, "kinetic_energy": "O 68%, P 26%", "motion": "bends PO₄ groups"}, {"frequency_cm-1": 658, "symmetry": "Ag", "relative_intensity": null, "raman_active": true, "kinetic_energy": "O 67%, P 25%", "motion": "bends PO₄ groups"}, {"frequency_cm-1": 681, "symmetry": "B2g", "relative_intensity": null, "raman_active": true, "kinetic_energy": "O 66%, P 23%", "motion": "bends PO₄ groups"}, {"frequency_cm-1": 682, "symmetry": "B3u (∥ a)", "relative_intensity": 8, "raman_active": false, "kinetic_energy": "O 63%, P 23%", "motion": "bends PO₄ groups"}, {"frequency_cm-1": 925, "symmetry": "B2u (∥ b)", "relative_intensity": 100, "raman_active": false, "kinetic_energy": "O 60%, P 40%", "motion": "stretches P–O antisymmetrically"}, {"frequency_cm-1": 932, "symmetry": "B3g", "relative_intensity": null, "raman_active": true, "kinetic_energy": "O 57%, P 43%", "motion": "stretches P–O antisymmetrically"}, {"frequency_cm-1": 973, "symmetry": "Au", "relative_intensity": null, "raman_active": false, "kinetic_energy": "O 59%, P 41%", "motion": "stretches P–O antisymmetrically"}, {"frequency_cm-1": 980, "symmetry": "B3u (∥ a)", "relative_intensity": 14, "raman_active": false, "kinetic_energy": "O 95%", "motion": "stretches P–O"}, {"frequency_cm-1": 982, "symmetry": "B1g", "relative_intensity": null, "raman_active": true, "kinetic_energy": "O 56%, P 43%", "motion": "stretches P–O antisymmetrically"}, {"frequency_cm-1": 989, "symmetry": "Ag", "relative_intensity": null, "raman_active": true, "kinetic_energy": "O 94%", "motion": "stretches P–O"}, {"frequency_cm-1": 990, "symmetry": "B1u (∥ c)", "relative_intensity": 0, "raman_active": false, "kinetic_energy": "O 97%", "motion": "stretches P–O symmetrically"}, {"frequency_cm-1": 1000, "symmetry": "B2g", "relative_intensity": null, "raman_active": true, "kinetic_energy": "O 92%", "motion": "stretches P–O"}, {"frequency_cm-1": 1003, "symmetry": "Ag", "relative_intensity": null, "raman_active": true, "kinetic_energy": "O 63%, P 37%", "motion": "stretches P–O antisymmetrically"}, {"frequency_cm-1": 1012, "symmetry": "B3u (∥ a)", "relative_intensity": 86, "raman_active": false, "kinetic_energy": "O 64%, P 36%", "motion": "stretches P–O antisymmetrically"}, {"frequency_cm-1": 1034, "symmetry": "B1u (∥ c)", "relative_intensity": 62, "raman_active": false, "kinetic_energy": "O 64%, P 36%", "motion": "stretches P–O antisymmetrically"}, {"frequency_cm-1": 1034, "symmetry": "B2g", "relative_intensity": null, "raman_active": true, "kinetic_energy": "O 64%, P 36%", "motion": "stretches P–O antisymmetrically"}, {"frequency_cm-1": 1051, "symmetry": "Ag", "relative_intensity": null, "raman_active": true, "kinetic_energy": "O 66%, P 34%", "motion": "stretches P–O antisymmetrically"}, {"frequency_cm-1": 1089, "symmetry": "B2g", "relative_intensity": null, "raman_active": true, "kinetic_energy": "O 65%, P 35%", "motion": "stretches P–O antisymmetrically"}, {"frequency_cm-1": 1098, "symmetry": "B3u (∥ a)", "relative_intensity": 24, "raman_active": false, "kinetic_energy": "O 65%, P 35%", "motion": "stretches P–O antisymmetrically"}, {"frequency_cm-1": 1181, "symmetry": "B1u (∥ c)", "relative_intensity": 0, "raman_active": false, "kinetic_energy": "O 61%, P 39%", "motion": "stretches P–O antisymmetrically"}]}, "ground_state": {"method": "r²SCAN+U", "program": "dft", "energy_above_hull_meV_per_atom": 16, "magnetic_order": "antiferromagnetic"}, "notes_on_the_results": {"notes": ["The second strongest line, at 1012 cm⁻¹, is 86% as strong as the strongest, so a small error could make them change places.", "The Born charges, as means over directions and each element's atoms, are 3.56 for Mn, 4.23 for P and −1.95 for O.", "The remaining notes are on the crystal's structure and ground state.", "The crystal lies 16 meV per atom above another structure of this formula, one built by analogy with a form of MnAsO₄, in space group P2_1/c."]}, "run_times": {"this_property": ["r²SCAN+U finite-difference Γ-point phonons with their ground state (24 atoms, 48 k-points, spin-polarised): 13 min on 16 vCPUs (AMD EPYC).", "r²SCAN+U single point with Berry-phase polarisation, 23 runs (24 atoms, 90 k-points, spin-polarised): 66 s to 2.3 min each on 16 vCPUs (AMD EPYC), summing to 37 min.", "HSE06 single point (24 atoms, 18 k-points, spin-polarised): 1.9 min on 16 vCPUs (AMD EPYC).", "HSE06 DFPT permittivity and Born charges with their ground state (24 atoms, 18 k-points, spin-polarised): 17 min on 32 vCPUs (AMD EPYC).", "Together these used 23 vCPU-hours."]}}